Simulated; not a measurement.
{"formula": "SrGaSn", "space_group": "P6_3/mmc", "property": "surface energy and work function", "of": {"face": "(1 0 -1 4)", "termination": "Ga, with Sn at 0.33 Å beneath it as cut"}, "method": {"name": "r²SCAN on a slab", "program": "dft", "known_error": "In our r²SCAN tests, work functions were 0.2 eV too low on average and up to 0.7 (37 faces of 16 crystals), and five elements' mean surface energies within 21% of measurement; compounds' are untested."}, "notes": ["The surface stress is rough: in our test on one face of a metal, it went from 0.8 to 1.9 N/m with the mesh and the thickness.", "The cut breaks 10.7 Sr–Sn (3.43 to 3.65 Å), 5.3 Sr–Ga (3.13 Å) and 3.6 Ga–Sn (2.76 Å) bonds per nm², for the two new faces together.", "The slab is bare and stoichiometric. A learned potential (PET-OMat) chose its cut and starting positions, from which r²SCAN relaxed it. A reconstruction may have been missed, and no other thickness was tried.", "The values leave out spin–orbit coupling."], "caution": "Some of these results are doubtful; see the notes after them.", "structure": {"cell": {"a": 4.56, "c": 18.935}, "sites": [["Sr", "2a", 0, 0, 0], ["Sr", "2b", 0, 0, 0.25], ["Ga", "4f", "1/3", "2/3", 0.1607], ["Sn", "4f", "1/3", "2/3", 0.6164]], "relaxed_in": "r²SCAN", "starting_structure": "a measured one from the Crystallography Open Database", "slab": {"atoms": 48, "thickness_A": 12.1, "surface_cell": {"a": 4.56, "b": 24.66, "gamma": 90.0}}}, "values": {"surface_energy_J_per_m2": 0.57, "work_function_eV": 3.69, "tensile_surface_stress_averaged_over_directions_N_per_m": 0.9, "outer_atoms_move_out_from_slab_middle_A": {"Ga": -0.57}}, "ground_state": {"method": "r²SCAN", "program": "dft", "energy_above_hull_meV_per_atom": 0, "magnetic_order": "none"}, "notes_on_the_results": {"notes": ["Relaxing moves Ga atoms by up to 1.2 Å, so the values are of a face that has rearranged, and may no longer end as it was cut."]}, "run_times": {"this_property": ["The learned potential PET-OMat, first guess at the structure, which DFT may not use (12 atoms): 7 s on 4 vCPUs (Intel Xeon).", "The learned potential PET-OMat, screening and relaxations of candidate slabs, 3 runs (at most 112 atoms): from 25 s (1 face) to 5.0 min (14 faces) on 16 vCPUs, summing to 6.1 min.", "r²SCAN relaxation in a fixed cell, 5 runs (cell with vacuum): from 17 s (12 atoms, 64 k-points, 6 steps) to 4.0 min (36 atoms, 16 k-points, 16 steps) on 16 vCPUs (AMD EPYC), summing to 8.2 min.", "r²SCAN single point, 8 runs: from 12 s (12 atoms, 576 k-points) to 92 s (48 atoms, 36 k-points, cell with vacuum) on 16 vCPUs (AMD EPYC), summing to 7.7 min.", "r²SCAN single point (12 atoms, 144 k-points, cell with vacuum): 39 s on 4 vCPUs (AMD EPYC).", "r²SCAN single point with band energies (24 atoms, 84 k-points, bands at 22 k-points, cell with vacuum): 73 s on 16 vCPUs (AMD EPYC).", "Together these used 6.3 vCPU-hours.", "These runs were for 5 cuts of its faces together."]}}